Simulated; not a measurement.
{"material": "amorphous Ge₃₁Ga₉Se₃₃Te₂₇", "family": "selector and phase-change alloys", "design": {"base": "Se", "second": "Ge", "second_percent": 31, "third": "Ga", "third_percent": 9, "fourth": "Te", "fourth_percent": 27}, "nominal_atomic_percent": {"Ga": 9.0, "Ge": 31.0, "Se": 33.0, "Te": 27.0}, "method": "One cell of this glass, which learned potentials quenched from the melt and DFT then relaxed. One cell's values scatter about the glass's. The melts were cooled under a load, which was chosen to bring six trial glasses near their measured densities. So fast a quench leaves more disorder than a real glass has, and the composition may really crystallise or unmix. VASP then calculated the cells in r²SCAN+rVV10 at one k-point, without spin. A cell counts as relaxed if no force is over 0.15 eV/Å. A learned potential proposes how the ions follow a strain or a field, and directions in which it slides are pinned. That can leave one cell's modulus a fifth too high. The moduli are Voigt's averages, an upper bound. Neighbours are counted within 0.4 Å of the sum of their covalent radii but not across four-membered rings, and their means are over the atoms. The mean bond length averages each kind of bond's median. The formation energy is from the elements' crystals and molecules, whose runs had their own cutoff and k-meshes, with no correction. The electrons' responses are plain r²SCAN's. The spectrum is of independent electrons on a finer mesh, with the empty bands raised by HSE06's shift. Tauc's line is fitted where α is 100,000 to 400,000 per cm. The index is at 1550 nm, from that spectrum alone. The index leaves out the defects' absorption, below the Tauc gap or under 0.25 eV in r²SCAN. A nearly gapless cell's index can be a fifth from the others'.", "check_against_measurements": {"summary": "Against measurements on chalcogenide films and glasses, this method's mean error, and its root-mean-square error in a change, were: density 3% low and 4% (32 cases, and 1 with no value); Young's modulus 14% low and 20% (32 cases); index 7% high and 11% (18 cases); dielectric constant κ 4% high and 24% (8 cases, and 2 with no value); Tauc gap 22% low and 29% (27 cases). Over amorphous materials of all sorts, they were 1% high and 2% for 50 bond lengths, and 1% high and 13% for 53 coordination numbers. Between like materials the Tauc gap did no better than predicting no change. There were too few cases to judge dielectric constant κ. No formation energy or thermal conductivity was compared.", "properties": {"density": {"bar": "met", "least_change_taken_as_resolved": "10%"}, "Young's modulus": {"bar": "missed, with an error in a change of 20%, against a bar of 13% and 44% for predicting no change", "least_change_taken_as_resolved": "22%"}, "refractive index": {"bar": "missed, with an error in a change of 11%, against a bar of 3.5% and 22% for predicting no change", "least_change_taken_as_resolved": "13%"}, "mean bond length": {"bar": "missed, with an error in a change of 2.7% among films, against a bar of 2% and 22% for predicting no change", "least_change_taken_as_resolved": "4%"}, "mean coordination number": {"bar": "missed, with an error in a change of 13% (15% among films), against a bar of 10% and 69% for predicting no change", "least_change_taken_as_resolved": "17%"}}, "failed": {"Tauc gap, between like materials": "an error in a change of 29%, against a bar of 9% and 24% for predicting no change"}}, "atoms_in_the_cell": {"Ga": 8, "Ge": 31, "Se": 33, "Te": 27}, "density_g_per_cm3": 4.905, "youngs_modulus_gpa": 22.385, "mean_coordination": 2.869, "mean_bond_length_angstrom": 2.517, "formation_energy_ev_per_atom": -0.154, "bulk_modulus_gpa": 17.45, "shear_modulus_gpa": 8.702, "failures": [], "structure_from_the_learned_potential": {"cubic_cell_side_angstrom": 14.257, "positions_angstrom": {"Ga": [[2.453, 7.758, 6.101], [4.817, 9.838, 0.077], [7.953, 4.979, 12.528], [3.187, 12.465, 3.288], [10.803, 7.018, 4.304], [11.819, 4.457, 12.289], [6.729, 11.606, 2.88], [14.006, 11.785, 2.244]], "Ge": [[10.927, 11.56, 8.91], [7.858, 2.048, 7.076], [2.685, 5.929, 2.819], [4.495, 3.974, 5.024], [10.944, 7.864, 8.19], [10.073, 12.87, 13.022], [10.455, 11.663, 2.402], [5.374, 13.436, 6.151], [1.913, 4.512, 6.866], [10.31, 5.713, 1.165], [3.545, 12.894, 9.343], [11.628, 9.595, 11.944], [4.958, 12.946, 14.087], [8.333, 5.797, 6.511], [7.647, 13.191, 9.46], [3.307, 8.993, 9.375], [3.359, 4.645, 12.609], [3.615, 0.401, 12.869], [5.326, 7.848, 3.683], [11.886, 4.306, 6.668], [11.457, 1.192, 5.306], [0.208, 1.886, 11.814], [13.31, 8.579, 8.444], [11.368, 14.01, 2.205], [9.122, 1.913, 13.609], [13.858, 3.518, 8.984], [3.306, 0.505, 6.19], [0.322, 6.613, 11.678], [12.447, 9.145, 0.768], [5.78, 7.417, 11.512], [0.126, 13.821, 4.96]], "Se": [[9.544, 7.609, 2.348], [5.69, 8.716, 9.53], [1.17, 11.432, 4.161], [5.943, 11.258, 12.776], [1.941, 4.174, 4.282], [12.883, 1.507, 10.112], [9.698, 3.38, 11.64], [13.815, 8.869, 10.813], [4.978, 11.516, 4.659], [2.737, 8.224, 3.697], [10.131, 1.467, 3.296], [3.995, 5.949, 6.689], [2.932, 9.789, 7.169], [4.467, 0.443, 10.63], [13.464, 3.23, 13.538], [5.548, 12.061, 8.127], [13.759, 11.211, 14.225], [12.787, 5.397, 10.277], [12.271, 10.316, 3.167], [11.308, 6.514, 13.419], [6.346, 9.361, 1.901], [10.344, 8.666, 6.036], [6.965, 1.277, 9.072], [13.764, 14.249, 2.489], [3.216, 11.643, 0.964], [13.303, 2.63, 5.251], [9.869, 4.827, 4.914], [3.752, 2.584, 7.193], [13.019, 6.453, 3.547], [9.429, 12.953, 7.754], [1.896, 13.557, 7.673], [6.711, 4.148, 7.018], [11.982, 13.17, 5.478]], "Te": [[2.427, 11.058, 10.77], [8.834, 11.323, 4.317], [13.128, 11.033, 7.606], [5.757, 4.802, 11.027], [4.227, 2.556, 14.148], [1.11, 13.975, 12.947], [8.168, 7.57, 12.523], [7.293, 0.548, 5.047], [6.591, 13.861, 1.606], [9.644, 5.725, 8.783], [7.23, 8.026, 5.578], [14.184, 7.068, 6.474], [10.478, 2.104, 7.552], [0.807, 8.442, 0.524], [8.051, 14.142, 12.095], [11.977, 12.286, 11.234], [3.744, 7.881, 13.084], [5.236, 5.591, 2.327], [1.138, 5.683, 0.782], [9.663, 9.475, 9.865], [2.327, 6.57, 9.823], [2.013, 3.201, 10.511], [2.972, 0.789, 3.613], [11.576, 0.58, 13.955], [8.153, 4.211, 0.832], [9.41, 10.788, 0.182], [12.086, 4.321, 2.467]]}}, "structure_relaxed_by_dft": {"cubic_cell_side_angstrom": 14.422, "positions_angstrom": {"Ga": [[2.295, 7.649, 6.33], [5.159, 9.953, 0.135], [8.079, 5.109, 12.701], [3.329, 12.527, 3.315], [10.825, 7.106, 4.346], [11.905, 4.52, 12.388], [6.906, 11.751, 2.896], [14.264, 11.963, 2.178]], "Ge": [[11.053, 11.661, 8.964], [7.953, 2.029, 7.163], [2.6, 6.097, 3.038], [4.61, 4.174, 5.087], [10.935, 7.98, 8.16], [10.184, 13.094, 13.063], [10.652, 11.842, 2.336], [5.482, 13.495, 6.261], [1.919, 4.139, 6.85], [10.467, 5.982, 1.083], [3.608, 12.983, 9.421], [11.545, 9.686, 12.115], [5.078, 13.079, 14.258], [8.291, 5.888, 6.493], [7.808, 13.26, 9.602], [3.216, 9.124, 9.572], [3.422, 4.629, 12.691], [3.762, 0.375, 13.018], [5.249, 8.39, 3.916], [11.95, 4.511, 6.184], [11.614, 1.132, 5.327], [0.237, 1.992, 11.989], [13.264, 8.636, 8.65], [11.556, 14.183, 2.14], [9.27, 2.026, 13.947], [14.0, 3.483, 9.123], [3.414, 0.402, 6.229], [0.161, 6.684, 11.892], [12.725, 9.425, 0.504], [5.853, 7.575, 11.685], [0.192, 13.977, 4.948]], "Se": [[9.981, 7.957, 2.273], [5.609, 8.889, 9.732], [1.22, 11.62, 4.158], [6.032, 11.432, 12.869], [2.041, 4.077, 4.261], [13.083, 1.466, 10.32], [9.76, 3.444, 11.849], [13.805, 8.944, 11.004], [5.135, 11.606, 4.712], [2.069, 8.183, 4.003], [10.231, 1.336, 3.34], [3.819, 5.825, 6.937], [2.816, 9.738, 7.317], [4.532, 0.356, 10.733], [13.599, 3.358, 13.661], [5.579, 12.1, 8.227], [14.266, 11.38, 14.311], [12.855, 5.394, 10.344], [12.5, 10.437, 2.935], [11.46, 6.648, 13.447], [6.704, 9.533, 1.923], [10.557, 8.832, 5.994], [6.957, 1.15, 9.07], [13.951, 14.417, 2.471], [3.421, 11.683, 1.0], [13.41, 2.639, 5.137], [9.659, 4.962, 4.741], [3.896, 2.494, 7.176], [13.048, 6.175, 4.003], [9.655, 13.194, 7.886], [1.961, 13.675, 7.749], [6.811, 4.137, 7.176], [12.237, 13.286, 5.546]], "Te": [[2.386, 11.243, 10.909], [9.076, 11.547, 4.302], [13.309, 11.076, 7.748], [5.821, 4.963, 11.218], [4.646, 2.533, 14.086], [1.205, 14.321, 13.241], [8.337, 7.704, 12.419], [7.493, 0.374, 5.216], [6.703, 14.015, 1.627], [9.748, 5.766, 8.676], [6.847, 7.992, 6.071], [14.297, 6.856, 7.102], [10.574, 2.252, 7.456], [0.829, 8.488, 0.461], [8.185, 0.056, 12.274], [12.085, 12.348, 11.321], [3.996, 7.932, 13.471], [5.178, 6.001, 2.678], [1.182, 5.737, 0.926], [9.672, 9.617, 9.87], [2.319, 6.747, 10.18], [2.047, 3.199, 10.574], [3.159, 0.681, 3.644], [11.755, 0.543, 14.045], [8.188, 4.67, 0.86], [9.518, 11.057, 0.123], [12.09, 4.421, 2.386]]}}, "run_times": ["melt and quench on a learned NEP in LAMMPS, and an anneal on PET-MAD-S 1.6, 6 runs (96 to 101 atoms): 693 to 752 s each on 4 vCPUs (Intel Xeon).", "r²SCAN+rVV10 relaxation in VASP, 6 runs (96 to 101 atoms): 620 to 1,732 s each on 16 vCPUs (AMD EPYC, Intel Xeon).", "r²SCAN response to a field in VASP, 4 runs (96 to 101 atoms): 2,425 to 6,991 s each on 16 vCPUs (AMD EPYC, Intel Xeon).", "r²SCAN+rVV10 force constants in VASP, 3 runs (96 to 101 atoms): 603 to 810 s each on 16 vCPUs (AMD EPYC, Intel Xeon).", "r²SCAN+rVV10 elastic constants in VASP, 6 runs (96 to 101 atoms): 949 to 1,571 s each on 16 vCPUs (AMD EPYC, Intel Xeon).", "HSE06 levels in VASP, 4 runs (96 to 101 atoms): 174 to 345 s each on 16 vCPUs (AMD EPYC).", "r²SCAN optical spectrum in VASP, 4 runs (96 to 101 atoms): 728 to 965 s each on 16 vCPUs (AMD EPYC).", "r²SCAN+rVV10 force constants in VASP, with no result: 317 s on 16 vCPUs (Intel Xeon)."]}